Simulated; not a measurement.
{"formula": "C15H15CuNO5", "space_group": "P2_1", "property": "relaxed structure and formation energy", "method": {"name": "r²SCAN+rVV10", "program": "dft", "known_error": "On molecular and organic crystals with hydrogen in our tests, none with a Hubbard U, it put 14 formation energies 0.1 eV per atom below their measured enthalpies, and made volumes 5% too small, on average. Its competing phases and elements may have used any of our builds. Put on one zero, their energies agreed within 0.13 meV per atom in nine of ten, but about one magnetic run in fifty ended in another state."}, "notes": ["The hull is built from a list of measured and predicted phases of these elements, in the same method. Most of those were relaxed by a learned potential and then loosely by DFT, which in a few left the potential's cell as it was.", "In our tests the cohesive energies of 22 transition metals missed by 0.4 eV per atom on average, and a compound carries its elements' errors in proportion.", "The formation energy leaves out zero-point energy, which matters with so much hydrogen.", "The cohesive energy is relative to free atoms, and not to free molecules.", "An organic compound can lie far above the hull and still keep, since its bonds change only over high barriers.", "The groups are judged by their atoms' distances, and leave out bonds to metals.", "A label such as H1 counts that element's sites, in the structure's order.", "The formation energy is relative to N₂ molecules, H₂ molecules, fcc Cu, graphite and O₂ molecules.", "Our list of phases has no other structure of this formula, so none was compared.", "r²SCAN binds monovalent Cu in oxides too weakly against divalent Cu and the metal, by about 0.1 eV for each Cu atom in our test against measurement. So it makes Cu₂O unstable against CuO and Cu, though the real one is stable.", "Without a U, the gap in r²SCAN+rVV10 of a compound with moments on an open d shell can be several times too narrow.", "r²SCAN+rVV10 can choose the wrong magnetic order, or give one to a crystal that really has none."], "caution": "Some of these results are doubtful; see the notes after them.", "structure": {"cell": {"a": 5.654, "b": 9.324, "c": 12.788, "beta": 91.86}, "sites": [["N", "2a", 0.0667, 0.0024, 0.1987], ["H", "2a", 0.0278, 0.0484, 0.4516], ["H", "2a", -0.0002, 0.4533, 0.0836], ["H", "2a", 0.1069, 0.7975, 0.1385], ["H", "2a", 0.1825, 0.0845, 0.9197], ["H", "2a", 0.1425, 0.8183, 0.6209], ["H", "2a", 0.3026, 0.518, 0.4264], ["H", "2a", 0.2611, 0.8545, 0.9817], ["H", "2a", 0.3114, 0.6625, 0.265], ["H", "2a", 0.3463, 0.2246, 0.4932], ["H", "2a", 0.3285, 0.9525, 0.3065], ["H", "2a", 0.3413, 0.3624, 0.6578], ["H", "2a", 0.2588, 0.0198, 0.7399], ["H", "2a", 0.3964, 0.4969, 0.1388], ["H", "2a", 0.4325, 0.7349, 0.0327], ["H", "2a", 0.3808, 0.5961, 0.6255], ["Cu", "2a", 0.0987, 0.6259, 0.8969], ["C", "2a", 0.0131, 0.353, 0.809], ["C", "2a", 0.0145, 0.2718, 0.7073], ["C", "2a", 0.0225, 0.1121, 0.5225], ["C", "2a", 0.1625, 0.5951, 0.4096], ["C", "2a", 0.1673, 0.6758, 0.3181], ["C", "2a", 0.2019, 0.2105, 0.546], ["C", "2a", 0.1978, 0.2892, 0.638], ["C", "2a", 0.2504, 0.0356, 0.2558], ["C", "2a", 0.2514, 0.3505, 0.8692], ["C", "2a", 0.2985, 0.287, 0.1901], ["C", "2a", 0.2971, 0.8092, 0.6727], ["C", "2a", 0.3671, 0.1712, 0.2576], ["C", "2a", 0.3632, 0.9222, 0.7399], ["C", "2a", 0.442, 0.4111, 0.1931], ["C", "2a", 0.4305, 0.6858, 0.6756], ["O", "2a", 0.1008, 0.0139, 0.9622], ["O", "2a", 0.1149, 0.2839, 0.1257], ["O", "2a", 0.2854, 0.7505, 0.9894], ["O", "2a", 0.3275, 0.4662, 0.9093], ["O", "2a", 0.3545, 0.2318, 0.8782]], "relaxed_in": "r²SCAN+rVV10", "before_relaxation": {"source": "a measured one from the Crystallography Open Database", "space_group": "P2_1", "cell": {"a": 5.787, "b": 9.42, "c": 13.242, "beta": 92.81}, "sites": [["N", "2a", 0.0605, 0, 0.1953], ["H", "2a", 0.031, 0.0777, 0.464], ["H", "2a", 0.052, 0.4497, 0.073], ["H", "2a", 0.09, 0.8067, 0.149], ["H", "2a", 0.173, 0.0577, 0.934], ["H", "2a", 0.211, 0.8137, 0.636], ["H", "2a", 0.252, 0.5337, 0.424], ["H", "2a", 0.272, 0.8287, 0.984], ["H", "2a", 0.276, 0.6627, 0.272], ["H", "2a", 0.303, 0.2417, 0.512], ["H", "2a", 0.312, 0.9657, 0.295], ["H", "2a", 0.32, 0.3707, 0.664], ["H", "2a", 0.326, 0.0017, 0.737], ["H", "2a", 0.383, 0.4807, 0.152], ["H", "2a", 0.398, 0.7367, 0.027], ["H", "2a", 0.417, 0.6087, 0.633], ["Cu", "2a", 0.1024, 0.619, 0.8996], ["C", "2a", 0.0184, 0.3504, 0.8101], ["C", "2a", 0.0234, 0.2755, 0.7096], ["C", "2a", 0.0329, 0.1306, 0.5266], ["C", "2a", 0.1395, 0.6048, 0.4096], ["C", "2a", 0.1464, 0.677, 0.3189], ["C", "2a", 0.1983, 0.2278, 0.5525], ["C", "2a", 0.1976, 0.2998, 0.6436], ["C", "2a", 0.2376, 0.0343, 0.2535], ["C", "2a", 0.2514, 0.349, 0.8706], ["C", "2a", 0.2828, 0.2834, 0.1894], ["C", "2a", 0.3293, 0.81, 0.6746], ["C", "2a", 0.3476, 0.1708, 0.2556], ["C", "2a", 0.3931, 0.9199, 0.7406], ["C", "2a", 0.42, 0.4066, 0.1927], ["C", "2a", 0.4569, 0.6891, 0.6769], ["O", "2a", 0.0951, 0.013, 0.9641], ["O", "2a", 0.1012, 0.2791, 0.1253], ["O", "2a", 0.2923, 0.7445, 0.9877], ["O", "2a", 0.3241, 0.4631, 0.9093], ["O", "2a", 0.3516, 0.2318, 0.8793]]}}, "values": {"formation_energy_eV_per_atom": -0.311, "energy_above_hull_meV_per_atom": 181, "cohesive_energy_eV_per_atom": 5.01, "band_gap_eV": 1.83, "gap_is_direct": false, "least_direct_gap_eV": 1.84, "density_g_per_cm3": 1.74, "volume_Å3_per_atom": 9.11, "magnetic_order": "ferromagnetic", "kind_of_order_is_decided_in_this_method": false, "net_moment_μB_per_formula_unit": 1.0, "covalent_groups_of_non_metals_per_formula_unit": {"C15H11NO3": 1, "H2O": 2}, "dimensions_of_bonding": 0, "is_polar": true, "nearest_neighbours_Å": {"H–O": 0.98, "H–C": 1.08, "C–O": 1.25, "N–C": 1.29, "C–C": 1.38, "N–Cu": 1.9}, "neighbours": {"N": "2 C at 1.29 and 1.47 Å (120° apart) and 1 Cu at 1.90 Å", "H1, H3, H5, H6, H8, H9, H10, H11, H12, H13 and H15": "1 C at 1.08 to 1.10 Å", "H2, H4 and H7": "1 O at 0.98 Å, facing 1 O at 1.75 to 1.79 Å (O–H···O 153 to 164°)", "H14": "1 O at 0.99 Å, facing 1 O at 1.63 Å (O–H···O 168°)", "Cu": "1 N at 1.90 Å and 4 O (3 at 1.92 to 1.98 and 1 at 2.40 Å) [CuNO₄ square pyramid]", "C1": "1 H at 1.10 Å, 1 N at 1.47 Å and 2 C at 1.51 and 1.53 Å", "C2 and C12": "3 C at 1.39 to 1.51 Å", "C3, C4, C5, C6, C7, C11, C13, C14 and C15": "1 H at 1.08 to 1.09 Å and 2 C at 1.38 to 1.41 Å (C–C–C 118 to 122°)", "C8": "1 H at 1.09 Å, 1 N at 1.29 Å and 1 C at 1.43 Å (N–C–C 126°)", "C9": "2 O at 1.25 and 1.26 Å (124° apart) and 1 C at 1.53 Å", "C10": "1 O at 1.30 Å and 2 C at 1.41 and 1.43 Å", "O1": "2 H at 0.98 Å (109° apart) and 1 Cu at 2.40 Å", "O2 and O4": "1 C at 1.26 to 1.30 Å and 1 Cu at 1.92 to 1.98 Å (C–O–Cu 113 to 127°)", "O3": "2 H at 0.98 and 0.99 Å (108° apart) and 1 Cu at 1.94 Å", "O5": "1 C at 1.25 Å"}, "lowest_mixture_of_other_formulas": [{"formula": "C", "share_of_atoms": 0.392}, {"formula": "H2O", "space_group": "R-3", "share_of_atoms": 0.324, "formation_energy_eV_per_atom": -1.067, "structure_is_from": "the Materials Project"}, {"formula": "NH3·H2O", "space_group": "Pbca", "share_of_atoms": 0.189, "formation_energy_eV_per_atom": -0.675}, {"formula": "CH4", "space_group": "I-43m", "share_of_atoms": 0.068, "formation_energy_eV_per_atom": -0.258, "structure_is_from": "the Materials Project"}, {"formula": "Cu", "share_of_atoms": 0.027}], "energy_above_that_mixture_meV_per_atom": 181}, "measured": ["The calculation began from the structure of COD 2201616 (Weng et al., Acta Crystallographica E, 2002, doi:10.1107/S1600536802020706)."], "notes_on_the_results": {"notes": ["DFT reaches this structure both by itself and after a learned potential has taken the relaxation's first steps. No distortion of lower symmetry was looked for, except any that an order of spins or orbitals brings, so the crystal may be unstable against one.", "The lowest orders that were compared lie within 1 meV per magnetic atom of each other, so in this method the crystal would order only below about 10 K, if at all, unless other pairs of spins couple more strongly.", "Its volume ends 7% smaller than in the measured structure from which it began. The calculation leaves out thermal and zero-point expansion.", "The strongest bonds, judged by their lengths, form separate CuC₁₅O₅NH₁₅ groups, and the shortest contact between those is H–O at 1.63 Å. Between atoms other than H it is O–O at 2.61 Å.", "The magnetic order is undecided, since the lowest states are too close to rank with confidence.", "The band gap is indirect, from Γ to the zone-boundary point k = (0.5, 0, 0). Both edges of the gap belong to the minority spin. The least direct gap within one spin lies at the zone-boundary point k = (0, 0, 0.5). Here k is in the reciprocal axes of the conventional cell."]}, "run_times": {"relaxation_and_ground_state": ["The learned potential PET-MAD, first guess at the structure, which DFT may not use (74 atoms): 52 s on 4 vCPUs (AMD EPYC).", "r²SCAN+rVV10 single point, 16 runs: from 14 s (74 atoms, 12 k-points, light settings) to 40 s (74 atoms, 16 k-points, spin-polarised) on 16 vCPUs (Intel Xeon), summing to 7.9 min.", "r²SCAN+rVV10 relaxation, 5 runs (74 atoms, spin-polarised): from 37 s (16 k-points, 2 steps) to 2.4 min (16 k-points, 14 steps) on 16 vCPUs (Intel Xeon), summing to 7.9 min.", "r²SCAN+rVV10 single point with band energies, 2 runs (74 atoms, 60 k-points, spin-polarised): 2.2 min (bands at 35 k-points) and 3.5 min (bands at 55 k-points) on 16 vCPUs (Intel Xeon).", "Together these used 5.8 vCPU-hours."]}}